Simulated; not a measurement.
{"formula": "SrZnO2", "space_group": "Pnma", "property": "surface energy and band edges", "of": {"face": "(1 0 2)", "termination": "O, with ZnO at 0.38 Å, Zn at 0.50 Å and O at 1.36 Å beneath it as cut"}, "method": {"name": "r²SCAN on a slab, with HSE06 for the band edges that are marked so", "program": "dft", "known_error": "In our tests on ten faces, ionisation energies were on average 0.4 eV off in HSE06 and 0.8 in r²SCAN, and up to 1.1 and 1.7 too low (MgO), and seven faces' affinities 0.3 and 0.4 eV off on average, and up to 0.9 and 1.2; the surface energy is untested."}, "notes": ["The band edges are the crystal's own, and leave out the face's states in the gap.", "The cut isn't flat, but goes round some atoms.", "The cut breaks 14.8 Sr–O (2.57 to 2.58 Å) and 3.7 Zn–O (1.94 Å) bonds per nm², for the two new faces together.", "The slab is bare and stoichiometric. A learned potential (PET-OMat) chose its cut and starting positions, from which r²SCAN relaxed it, with its middle held. A reconstruction may have been missed.", "The remaining notes are on the crystal's structure and ground state.", "The gap in r²SCAN is typically 20 to 30% too narrow, by our tests."], "caution": "The crystal's structure or ground state is in some doubt; see the notes after the results.", "structure": {"cell": {"a": 5.818, "b": 3.337, "c": 11.331}, "sites": [["Sr", "4c", 0.1924, 0.25, 0.1311], ["Zn", "4c", 0.2935, 0.25, 0.8689], ["O", "4c", 0.049, 0.25, 0.7418], ["O", "4c", 0.2619, 0.25, 0.4585]], "relaxed_in": "r²SCAN", "starting_structure": "a measured one from the Crystallography Open Database", "slab": {"atoms": 80, "thickness_A": 20.3, "surface_cell": {"a": 3.34, "b": 16.24, "gamma": 90.0}}}, "values": {"surface_energy_J_per_m2": 1.2, "ionisation_energy_eV": 5.59, "electron_affinity_eV": 2.81, "ionisation_energy_hse06_eV": 6.27, "electron_affinity_hse06_eV": 2.42, "gap_at_face_eV": 1.63, "filled_surface_states_above_valence_top_eV": 0.92, "empty_surface_states_below_conduction_bottom_eV": 0.23, "tensile_surface_stress_averaged_over_directions_N_per_m": -0.4, "outer_atoms_move_out_from_slab_middle_A": {"O": -0.23}}, "ground_state": {"method": "r²SCAN", "program": "dft", "energy_above_hull_meV_per_atom": 0, "magnetic_order": "none"}, "notes_on_the_results": {"notes": ["Another cut of this face gives 1.17 J/m².", "The remaining notes are on the crystal's structure and ground state.", "Learned potentials relaxed some other structures of this formula and put them higher, and DFT didn't calculate them, so one may still be lower."]}, "run_times": {"this_property": ["The learned potential PET-OMat, screening and relaxations of candidate slabs, 3 runs (at most 128 atoms): from 36 s (1 face) to 6.1 min (13 faces) on 16 vCPUs, summing to 8.2 min.", "r²SCAN relaxation in a fixed cell, 8 runs (cell with vacuum): from 10 s (16 atoms, 15 k-points, 5 steps) to 2.8 min (48 atoms, 10 k-points, 7 steps) on 16 vCPUs, summing to 12 min.", "r²SCAN single point, 9 runs: from 5 s (16 atoms, 72 k-points) to 33 s (48 atoms, 4 k-points, cell with vacuum) on 4 vCPUs (AMD EPYC), summing to 2.3 min.", "r²SCAN single point, 6 runs (cell with vacuum): from 9 s (32 atoms, 24 k-points) to 2.0 min (80 atoms, 12 k-points) on 16 vCPUs, summing to 4.7 min.", "r²SCAN single point with band energies, 4 runs (cell with vacuum): from 55 s (32 atoms, 24 k-points, bands at 37 k-points) to 2.8 min (80 atoms, 12 k-points, bands at 23 k-points) on 16 vCPUs, summing to 7.5 min.", "r²SCAN single point with band energies, 2 runs (16 atoms, bands at 1 k-point): 5 s (30 k-points) and 8 s (40 k-points) on 4 vCPUs (AMD EPYC).", "HSE06 single point, 5 runs: from 30 s (16 atoms, 12 k-points, cell with vacuum) to 5.5 min (48 atoms, 4 k-points, cell with vacuum) on 16 vCPUs (AMD EPYC), summing to 12 min.", "Together these used 12 vCPU-hours.", "These runs were for 4 cuts of its faces together."]}}